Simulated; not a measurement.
{"material": "amorphous Er₀.₆Ga₀.₄O₁.₅ on GaN", "family": "amorphous insulators on GaN and silicon carbide", "design": {"channel": "GaN", "host": "Er", "guest": "Ga", "share": 0.4, "nitrogen": 0}, "what": "one periodic stack of amorphous Er₀.₆Ga₀.₄O₁.₅ and GaN(0001), with two interfaces", "formula": "Er28Ga138H18N120O78", "method": "Quenched from the melt with the learned potential PET-MAD, and partly relaxed in r²SCAN (our DFT code) with the channel's inner planes held. The barriers use this stack's line-up, HSE06 edges for the channel, and dielectric-dependent PBE0 edges for the vibrating glass. The channel is two mirrored halves, whose backs are capped with hydrogen and face each other across a gap.", "check_against_measurements": {"summary": "Barriers for holes were compared with 18 photoemission values from three groups, mostly of simple oxides on GaN. A change of insulator within one group's values was 0.63 eV off, against 1.03 eV for predicting no change, but among the metal oxides alone it was hardly better than predicting no change. Barriers for electrons failed the same check (1.6 eV off, no better than no change), and oxynitrides, the interface's own dipole and the other properties are unchecked.", "properties": {"barrier for holes": {"bar": "missed, with an error in a change of 0.63 eV, where 0.5 was allowed and predicting no change gives 1.03", "least_change_taken_as_resolved": "0.65 eV"}}, "failed": {"barrier for electrons": "an error in a change of 1.63 eV, against a bar of 0.50 and 1.60 for predicting no change"}}, "known_limit": "Against 12 measured cases on GaN and SiC, ten of this method's conduction edges were within about 0.8 eV, as often high as low. MgO's was about 3 eV too low, and that of an oxide of Al and Ti 1.5 eV too high. So a change in the barrier for electrons between insulators was no better than predicting none. Where our DFT code holds a lanthanide's 4f shell in the core, it uses pslibrary's PAW files with an added f projector. That projector was set by agreement with VASP, so a repeat in VASP isn't wholly independent.", "caveats": ["The learned potential treated Er as Y. DFT has Er with its 4f shell in the core, so the edges leave out any 4f levels.", "By our own rule, a cell is partly crystallised if its cations' strongest Bragg peak is over half a perfect crystal's. Glassy ones have 0.15 to 0.4 of it, and some lie between.", "The hybrid's gaps of these glasses can miss those of real films by about 2 eV either way. Silica's is 9.9 eV against a measured 8.9 (Afanas'ev and Stesmans, 2000), and MgO's barriers on GaN are 2.3 eV for holes and 0.1 for electrons, against a measured 1.2 and 2.8 (Supardan and colleagues, 2019)."], "quench_ps": 13.8, "partly_crystallised": false, "strongest_bragg_peak_of_the_cations": 0.218, "barriers_ev": {"electrons": 1.361, "holes": 0.917}, "r2scan_gap_at_one_k_point_ev": 1.984, "largest_force_left_ev_angstrom": 0.022, "structure_from_learned_potential": {"lattice_angstrom": [[9.567, 5.524, 0.0], [-9.567, 5.524, 0.0], [0.0, 0.0, 47.926]], "sites_fractional": [["Ga", 0.995, 0.5028, 0.5859], ["Ga", 0.172, 0.8331, 0.5857], ["Ga", 0.9983, 0.9926, 0.5879], ["Ga", 0.1714, 0.3325, 0.586], ["Ga", 0.3292, 0.6599, 0.5856], ["Ga", 0.3331, 0.1716, 0.5843], ["Ga", 0.5104, 0.5048, 0.5872], ["Ga", 0.664, 0.839, 0.5864], ["Ga", 0.5008, 0.0041, 0.5867], ["Ga", 0.6582, 0.323, 0.5819], ["Ga", 0.8368, 0.6692, 0.5858], ["Ga", 0.8358, 0.1656, 0.5827], ["N", 0.1649, 0.6632, 0.5719], ["N", 0.3356, 0.0038, 0.5724], ["N", 0.161, 0.1625, 0.5725], ["N", 0.3388, 0.4979, 0.5728], ["N", 0.4948, 0.8331, 0.5732], ["N", 0.4984, 0.3373, 0.5707], ["N", 0.6713, 0.674, 0.573], ["N", 0.8354, 0.9966, 0.5721], ["N", 0.6666, 0.1607, 0.5704], ["N", 0.8269, 0.4977, 0.572], ["N", 0.004, 0.8314, 0.5724], ["N", 0.0054, 0.3385, 0.5728], ["Ga", 0.1665, 0.6662, 0.5314], ["Ga", 0.3339, 0.0004, 0.5316], ["Ga", 0.1651, 0.1657, 0.5317], ["Ga", 0.3344, 0.4995, 0.5318], ["Ga", 0.4994, 0.8336, 0.5319], ["Ga", 0.4992, 0.3345, 0.5307], ["Ga", 0.6672, 0.6676, 0.5319], ["Ga", 0.8339, 0.9985, 0.5315], ["Ga", 0.6661, 0.165, 0.5303], ["Ga", 0.833, 0.5004, 0.5312], ["Ga", 0.0007, 0.8335, 0.5317], ["Ga", 0.0016, 0.3349, 0.5316], ["N", 0.0, 0.5, 0.5179], ["N", 0.1667, 0.8333, 0.5179], ["N", 0.0, 0.0, 0.5179], ["N", 0.1667, 0.3333, 0.5179], ["N", 0.3333, 0.6667, 0.5179], ["N", 0.3333, 0.1667, 0.5179], ["N", 0.5, 0.5, 0.5179], ["N", 0.6667, 0.8333, 0.5179], ["N", 0.5, 0.0, 0.5179], ["N", 0.6667, 0.3333, 0.5179], ["N", 0.8333, 0.6667, 0.5179], ["N", 0.8333, 0.1667, 0.5179], ["Ga", 0.0, 0.5, 0.4771], ["Ga", 0.1667, 0.8333, 0.4771], ["Ga", 0.0, 0.0, 0.4771], ["Ga", 0.1667, 0.3333, 0.4771], ["Ga", 0.3333, 0.6667, 0.4771], ["Ga", 0.3333, 0.1667, 0.4771], ["Ga", 0.5, 0.5, 0.4771], ["Ga", 0.6667, 0.8333, 0.4771], ["Ga", 0.5, 0.0, 0.4771], ["Ga", 0.6667, 0.3333, 0.4771], ["Ga", 0.8333, 0.6667, 0.4771], ["Ga", 0.8333, 0.1667, 0.4771], ["N", 0.1667, 0.6667, 0.4637], ["N", 0.3333, 1.0, 0.4637], ["N", 0.1667, 0.1667, 0.4637], ["N", 0.3333, 0.5, 0.4637], ["N", 0.5, 0.8333, 0.4637], ["N", 0.5, 0.3333, 0.4637], ["N", 0.6667, 0.6667, 0.4637], ["N", 0.8333, 1.0, 0.4637], ["N", 0.6667, 0.1667, 0.4637], ["N", 0.8333, 0.5, 0.4637], ["N", 0.0, 0.8333, 0.4637], ["N", 1.0, 0.3333, 0.4637], ["Ga", 0.1667, 0.6667, 0.4229], ["Ga", 0.3333, 1.0, 0.4229], ["Ga", 0.1667, 0.1667, 0.4229], ["Ga", 0.3333, 0.5, 0.4229], ["Ga", 0.5, 0.8333, 0.4229], ["Ga", 0.5, 0.3333, 0.4229], ["Ga", 0.6667, 0.6667, 0.4229], ["Ga", 0.8333, 1.0, 0.4229], ["Ga", 0.6667, 0.1667, 0.4229], ["Ga", 0.8333, 0.5, 0.4229], ["Ga", 0.0, 0.8333, 0.4229], ["Ga", 1.0, 0.3333, 0.4229], ["N", 0.0, 0.5, 0.4095], ["N", 0.1667, 0.8333, 0.4095], ["N", 0.0, 0.0, 0.4095], ["N", 0.1667, 0.3333, 0.4095], ["N", 0.3333, 0.6667, 0.4095], ["N", 0.3333, 0.1667, 0.4095], ["N", 0.5, 0.5, 0.4095], ["N", 0.6667, 0.8333, 0.4095], ["N", 0.5, 0.0, 0.4095], ["N", 0.6667, 0.3333, 0.4095], ["N", 0.8333, 0.6667, 0.4095], ["N", 0.8333, 0.1667, 0.4095], ["Ga", 0.0, 0.5, 0.3687], ["Ga", 0.1667, 0.8333, 0.3687], ["Ga", 0.0, 0.0, 0.3687], ["Ga", 0.1667, 0.3333, 0.3687], ["Ga", 0.3333, 0.6667, 0.3687], ["Ga", 0.3333, 0.1667, 0.3687], ["Ga", 0.5, 0.5, 0.3687], ["Ga", 0.6667, 0.8333, 0.3687], ["Ga", 0.5, 0.0, 0.3687], ["Ga", 0.6667, 0.3333, 0.3687], ["Ga", 0.8333, 0.6667, 0.3687], ["Ga", 0.8333, 0.1667, 0.3687], ["N", 0.1667, 0.6667, 0.3553], ["N", 0.3333, 1.0, 0.3553], ["N", 0.1667, 0.1667, 0.3553], ["N", 0.3333, 0.5, 0.3553], ["N", 0.5, 0.8333, 0.3553], ["N", 0.5, 0.3333, 0.3553], ["N", 0.6667, 0.6667, 0.3553], ["N", 0.8333, 1.0, 0.3553], ["N", 0.6667, 0.1667, 0.3553], ["N", 0.8333, 0.5, 0.3553], ["N", 0.0, 0.8333, 0.3553], ["N", 1.0, 0.3333, 0.3553], ["H", 0.3333, 1.0, 0.334], ["H", 0.1667, 0.1667, 0.334], ["H", 0.3333, 0.5, 0.334], ["H", 0.5, 0.8333, 0.334], ["H", 0.6667, 0.6667, 0.334], ["H", 0.6667, 0.1667, 0.334], ["H", 0.8333, 0.5, 0.334], ["H", 0.0, 0.8333, 0.334], ["H", 1.0, 0.3333, 0.334], ["Ga", 0.0032, 0.5035, 0.9988], ["Ga", 0.17, 0.834, 0.007], ["Ga", 0.007, 0.0048, 0.9995], ["Ga", 0.1678, 0.3351, 0.998], ["Ga", 0.3362, 0.664, 0.0017], ["Ga", 0.3367, 0.1698, 0.9998], ["Ga", 0.5025, 0.5006, 0.007], ["Ga", 0.6717, 0.8343, 0.9993], ["Ga", 0.5085, 0.0032, 0.9988], ["Ga", 0.6726, 0.3328, 0.9979], ["Ga", 0.8369, 0.6661, 0.0011], ["Ga", 0.8376, 0.1669, 0.9974], ["N", 0.1704, 0.6676, 0.0145], ["N", 0.3382, 0.0031, 0.0128], ["N", 0.1714, 0.1706, 0.0132], ["N", 0.3339, 0.4958, 0.0146], ["N", 0.5039, 0.8336, 0.0134], ["N", 0.506, 0.3339, 0.013], ["N", 0.6697, 0.6671, 0.0143], ["N", 0.8383, 1.0, 0.0129], ["N", 0.6713, 0.1694, 0.0131], ["N", 0.8346, 0.4983, 0.0134], ["N", 0.0036, 0.8361, 0.0141], ["N", 0.0036, 0.3368, 0.0124], ["Ga", 0.1663, 0.6648, 0.0552], ["Ga", 0.3361, 0.002, 0.0546], ["Ga", 0.1669, 0.1676, 0.0538], ["Ga", 0.3314, 0.4985, 0.0552], ["Ga", 0.5012, 0.834, 0.0539], ["Ga", 0.5016, 0.332, 0.0546], ["Ga", 0.6683, 0.6687, 0.0551], ["Ga", 0.834, 0.0008, 0.0535], ["Ga", 0.6683, 0.1674, 0.0535], ["Ga", 0.8333, 0.4987, 0.0538], ["Ga", 0.9992, 0.8343, 0.055], ["Ga", 1.0, 0.3331, 0.0531], ["N", 0.0, 0.5, 0.0675], ["N", 0.1667, 0.8333, 0.0675], ["N", 0.0, 0.0, 0.0675], ["N", 0.1667, 0.3333, 0.0675], ["N", 0.3333, 0.6667, 0.0675], ["N", 0.3333, 0.1667, 0.0675], ["N", 0.5, 0.5, 0.0675], ["N", 0.6667, 0.8333, 0.0675], ["N", 0.5, 0.0, 0.0675], ["N", 0.6667, 0.3333, 0.0675], ["N", 0.8333, 0.6667, 0.0675], ["N", 0.8333, 0.1667, 0.0675], ["Ga", 0.0, 0.5, 0.1084], ["Ga", 0.1667, 0.8333, 0.1084], ["Ga", 0.0, 0.0, 0.1084], ["Ga", 0.1667, 0.3333, 0.1084], ["Ga", 0.3333, 0.6667, 0.1084], ["Ga", 0.3333, 0.1667, 0.1084], ["Ga", 0.5, 0.5, 0.1084], ["Ga", 0.6667, 0.8333, 0.1084], ["Ga", 0.5, 0.0, 0.1084], ["Ga", 0.6667, 0.3333, 0.1084], ["Ga", 0.8333, 0.6667, 0.1084], ["Ga", 0.8333, 0.1667, 0.1084], ["N", 0.1667, 0.6667, 0.1217], ["N", 0.3333, 1.0, 0.1217], ["N", 0.1667, 0.1667, 0.1217], ["N", 0.3333, 0.5, 0.1217], ["N", 0.5, 0.8333, 0.1217], ["N", 0.5, 0.3333, 0.1217], ["N", 0.6667, 0.6667, 0.1217], ["N", 0.8333, 1.0, 0.1217], ["N", 0.6667, 0.1667, 0.1217], ["N", 0.8333, 0.5, 0.1217], ["N", 0.0, 0.8333, 0.1217], ["N", 1.0, 0.3333, 0.1217], ["Ga", 0.1667, 0.6667, 0.1626], ["Ga", 0.3333, 1.0, 0.1626], ["Ga", 0.1667, 0.1667, 0.1626], ["Ga", 0.3333, 0.5, 0.1626], ["Ga", 0.5, 0.8333, 0.1626], ["Ga", 0.5, 0.3333, 0.1626], ["Ga", 0.6667, 0.6667, 0.1626], ["Ga", 0.8333, 1.0, 0.1626], ["Ga", 0.6667, 0.1667, 0.1626], ["Ga", 0.8333, 0.5, 0.1626], ["Ga", 0.0, 0.8333, 0.1626], ["Ga", 1.0, 0.3333, 0.1626], ["N", 0.0, 0.5, 0.1759], ["N", 0.1667, 0.8333, 0.1759], ["N", 0.0, 0.0, 0.1759], ["N", 0.1667, 0.3333, 0.1759], ["N", 0.3333, 0.6667, 0.1759], ["N", 0.3333, 0.1667, 0.1759], ["N", 0.5, 0.5, 0.1759], ["N", 0.6667, 0.8333, 0.1759], ["N", 0.5, 0.0, 0.1759], ["N", 0.6667, 0.3333, 0.1759], ["N", 0.8333, 0.6667, 0.1759], ["N", 0.8333, 0.1667, 0.1759], ["Ga", 0.0, 0.5, 0.2168], ["Ga", 0.1667, 0.8333, 0.2168], ["Ga", 0.0, 0.0, 0.2168], ["Ga", 0.1667, 0.3333, 0.2168], ["Ga", 0.3333, 0.6667, 0.2168], ["Ga", 0.3333, 0.1667, 0.2168], ["Ga", 0.5, 0.5, 0.2168], ["Ga", 0.6667, 0.8333, 0.2168], ["Ga", 0.5, 0.0, 0.2168], ["Ga", 0.6667, 0.3333, 0.2168], ["Ga", 0.8333, 0.6667, 0.2168], ["Ga", 0.8333, 0.1667, 0.2168], ["N", 0.1667, 0.6667, 0.2301], ["N", 0.3333, 1.0, 0.2301], ["N", 0.1667, 0.1667, 0.2301], ["N", 0.3333, 0.5, 0.2301], ["N", 0.5, 0.8333, 0.2301], ["N", 0.5, 0.3333, 0.2301], ["N", 0.6667, 0.6667, 0.2301], ["N", 0.8333, 1.0, 0.2301], ["N", 0.6667, 0.1667, 0.2301], ["N", 0.8333, 0.5, 0.2301], ["N", 0.0, 0.8333, 0.2301], ["N", 1.0, 0.3333, 0.2301], ["H", 0.3333, 1.0, 0.2514], ["H", 0.1667, 0.1667, 0.2514], ["H", 0.3333, 0.5, 0.2514], ["H", 0.5, 0.8333, 0.2514], ["H", 0.6667, 0.6667, 0.2514], ["H", 0.6667, 0.1667, 0.2514], ["H", 0.8333, 0.5, 0.2514], ["H", 0.0, 0.8333, 0.2514], ["H", 1.0, 0.3333, 0.2514], ["O", 0.2204, 0.4484, 0.8938], ["O", 0.1942, 0.8185, 0.6233], ["Er", 0.3432, 0.0433, 0.8269], ["O", 0.8388, 0.3877, 0.7797], ["O", 0.5507, 0.5346, 0.626], ["Ga", 0.1625, 0.8328, 0.763], ["Er", 0.5457, 0.7006, 0.8227], ["O", 0.1716, 0.3327, 0.9596], ["O", 0.2641, 0.3325, 0.6855], ["O", 0.7057, 0.8932, 0.6835], ["Er", 0.3883, 0.9517, 0.8918], ["O", 0.5535, 0.2985, 0.6719], ["O", 0.3572, 0.3124, 0.7475], ["O", 0.024, 0.1108, 0.7232], ["Er", 0.3569, 0.8125, 0.6488], ["Ga", 0.5457, 0.3752, 0.8325], ["Er", 0.0825, 0.0338, 0.8737], ["Er", 0.3369, 0.9842, 0.706], ["O", 0.0169, 0.5417, 0.9619], ["O", 0.1794, 0.3295, 0.6261], ["O", 0.9579, 0.4939, 0.6242], ["O", 0.6705, 0.8128, 0.9615], ["O", 0.9303, 0.8483, 0.6823], ["O", 0.7482, 0.1, 0.8154], ["O", 0.9639, 0.1481, 0.6739], ["O", 0.5388, 0.0291, 0.6833], ["Er", 0.73, 0.7495, 0.6493], ["O", 0.7939, 0.303, 0.7222], ["Ga", 0.4326, 0.746, 0.7672], ["O", 0.003, 0.5648, 0.7263], ["Ga", 0.087, 0.2808, 0.7038], ["O", 0.5219, 0.3957, 0.7952], ["Ga", 0.4554, 0.1578, 0.6423], ["O", 0.395, 0.5795, 0.7876], ["Er", 0.8592, 0.6716, 0.7233], ["O", 0.9999, 0.9644, 0.6263], ["Ga", 0.5903, 0.0091, 0.793], ["O", 0.8878, 0.9701, 0.8998], ["O", 0.5855, 0.5957, 0.6834], ["Ga", 0.9144, 0.4421, 0.6946], ["O", 0.7158, 0.762, 0.7945], ["Er", 0.9915, 0.2012, 0.8121], ["O", 0.7884, 0.1546, 0.8753], ["Ga", 0.7361, 0.963, 0.8816], ["Er", 0.1526, 0.1348, 0.6514], ["Er", 0.7848, 0.6875, 0.8653], ["O", 0.3002, 0.7504, 0.9156], ["O", 0.5012, 0.0226, 0.8518], ["O", 0.7855, 0.8321, 0.7306], ["O", 0.2845, 0.0471, 0.6676], ["O", 0.6155, 0.2789, 0.6188], ["Ga", 0.178, 0.181, 0.9452], ["O", 0.5147, 0.4228, 0.9182], ["O", 0.186, 0.9624, 0.736], ["Ga", 0.9437, 0.4055, 0.7486], ["Ga", 0.3667, 0.4061, 0.7801], ["O", 0.867, 0.6083, 0.8281], ["O", 0.6211, 0.9288, 0.7613], ["O", 0.8473, 0.6793, 0.964], ["O", 0.6537, 0.8593, 0.6253], ["Er", 0.3679, 0.373, 0.8851], ["O", 0.2147, 0.1776, 0.9086], ["O", 0.458, 0.828, 0.8042], ["O", 0.3194, 0.634, 0.6239], ["O", 0.8526, 0.6873, 0.9073], ["Er", 0.8464, 0.5267, 0.9348], ["Ga", 0.8879, 0.9712, 0.7009], ["Er", 0.7192, 0.1698, 0.9272], ["Er", 0.2301, 0.6186, 0.7138], ["O", 0.08, 0.4395, 0.6843], ["O", 0.3839, 0.2379, 0.8488], ["O", 0.3326, 0.1924, 0.6224], ["O", 0.8462, 0.6704, 0.6256], ["O", 0.9707, 0.7245, 0.764], ["O", 0.4466, 0.672, 0.7324], ["Ga", 0.767, 0.8921, 0.7656], ["Er", 0.9346, 0.8061, 0.8038], ["O", 0.0938, 0.3837, 0.7382], ["O", 0.6679, 0.3357, 0.9584], ["O", 0.5038, 0.193, 0.7237], ["O", 0.7936, 0.2918, 0.6682], ["O", 0.9407, 0.015, 0.782], ["Ga", 0.6375, 0.2153, 0.6964], ["Er", 0.4866, 0.8158, 0.9421], ["O", 0.5586, 0.5285, 0.8511], ["O", 0.4009, 0.6827, 0.6789], ["O", 0.3433, 0.1935, 0.9616], ["O", 0.9786, 0.388, 0.8312], ["Er", 0.0422, 0.7762, 0.6548], ["O", 0.2283, 0.9535, 0.8661], ["Er", 0.7443, 0.4514, 0.6434], ["O", 0.1748, 0.9444, 0.7941], ["Er", 0.7039, 0.0483, 0.6526], ["O", 0.3302, 0.6329, 0.9649], ["O", 0.6895, 0.3278, 0.8366], ["O", 0.844, 0.1661, 0.6204], ["Er", 0.1499, 0.1139, 0.759], ["O", 0.9234, 0.3985, 0.9118], ["O", 0.5142, 0.1517, 0.9136], ["Er", 0.1691, 0.5272, 0.9326], ["Ga", 0.6805, 0.1575, 0.8454], ["Ga", 0.4956, 0.2718, 0.9365], ["O", 0.209, 0.7719, 0.6847], ["O", 0.517, 0.0011, 0.9615], ["Er", 0.0126, 0.3456, 0.8742], ["O", 0.667, 0.4888, 0.7339], ["O", 0.6592, 0.8048, 0.861], ["O", 0.6083, 0.9523, 0.9079], ["O", 0.9394, 0.8744, 0.8458], ["Er", 0.6089, 0.3103, 0.7631], ["Er", 0.8523, 0.8453, 0.9376], ["Er", 0.4773, 0.3837, 0.708], ["O", 0.8789, 0.5772, 0.6798], ["Er", 0.3725, 0.5054, 0.6507], ["O", 0.8341, 0.1569, 0.9605], ["Er", 0.9989, 0.3416, 0.6424], ["Ga", 0.5635, 0.7347, 0.7023], ["O", 0.4984, 0.0143, 0.627], ["Ga", 0.8634, 0.4487, 0.8176], ["O", 0.5112, 0.1188, 0.791], ["O", 0.2848, 0.7726, 0.7515], ["O", 0.0632, 0.1985, 0.8531], ["O", 0.1957, 0.2691, 0.7937], ["O", 0.0376, 0.0121, 0.9611]]}, "structure_after_r2scan": {"lattice_angstrom": [[9.567, 5.524, 0.0], [-9.567, 5.524, 0.0], [0.0, 0.0, 47.926]], "sites_fractional": [["Ga", 0.9925, 0.5007, 0.5862], ["Ga", 0.1682, 0.8319, 0.5862], ["Ga", 0.9983, 0.9929, 0.5883], ["Ga", 0.1685, 0.3326, 0.5863], ["Ga", 0.3279, 0.661, 0.5859], ["Ga", 0.3311, 0.1714, 0.5846], ["Ga", 0.5061, 0.505, 0.5877], ["Ga", 0.6633, 0.8385, 0.5869], ["Ga", 0.4983, 0.0029, 0.5869], ["Ga", 0.6556, 0.3229, 0.5823], ["Ga", 0.8336, 0.6685, 0.5864], ["Ga", 0.8328, 0.1644, 0.5833], ["N", 0.1626, 0.6627, 0.5722], ["N", 0.3329, 0.0028, 0.5728], ["N", 0.1598, 0.1632, 0.5726], ["N", 0.3358, 0.4982, 0.573], ["N", 0.4945, 0.8334, 0.5733], ["N", 0.4961, 0.3376, 0.571], ["N", 0.6689, 0.6731, 0.5733], ["N", 0.8346, 0.9966, 0.5725], ["N", 0.6642, 0.1606, 0.5707], ["N", 0.8249, 0.4975, 0.5723], ["N", 0.0011, 0.8304, 0.5727], ["N", 0.0022, 0.3367, 0.5729], ["Ga", 0.1662, 0.6662, 0.5317], ["Ga", 0.3335, 0.0002, 0.5318], ["Ga", 0.1649, 0.1658, 0.5318], ["Ga", 0.3341, 0.4995, 0.532], ["Ga", 0.4995, 0.8337, 0.5321], ["Ga", 0.4989, 0.3346, 0.5309], ["Ga", 0.667, 0.6676, 0.5321], ["Ga", 0.8339, 0.9986, 0.5318], ["Ga", 0.6658, 0.1649, 0.5306], ["Ga", 0.8327, 0.5005, 0.5314], ["Ga", 0.0003, 0.8333, 0.5319], ["Ga", 0.0012, 0.3346, 0.5317], ["N", 0.0, 0.5, 0.5179], ["N", 0.1667, 0.8333, 0.5179], ["N", 0.0, 0.0, 0.5179], ["N", 0.1667, 0.3333, 0.5179], ["N", 0.3333, 0.6667, 0.5179], ["N", 0.3333, 0.1667, 0.5179], ["N", 0.5, 0.5, 0.5179], ["N", 0.6667, 0.8333, 0.5179], ["N", 0.5, 0.0, 0.5179], ["N", 0.6667, 0.3333, 0.5179], ["N", 0.8333, 0.6667, 0.5179], ["N", 0.8333, 0.1667, 0.5179], ["Ga", 0.0, 0.5, 0.4771], ["Ga", 0.1667, 0.8333, 0.4771], ["Ga", 0.0, 0.0, 0.4771], ["Ga", 0.1667, 0.3333, 0.4771], ["Ga", 0.3333, 0.6667, 0.4771], ["Ga", 0.3333, 0.1667, 0.4771], ["Ga", 0.5, 0.5, 0.4771], ["Ga", 0.6667, 0.8333, 0.4771], ["Ga", 0.5, 0.0, 0.4771], ["Ga", 0.6667, 0.3333, 0.4771], ["Ga", 0.8333, 0.6667, 0.4771], ["Ga", 0.8333, 0.1667, 0.4771], ["N", 0.1667, 0.6667, 0.4637], ["N", 0.3333, 1.0, 0.4637], ["N", 0.1667, 0.1667, 0.4637], ["N", 0.3333, 0.5, 0.4637], ["N", 0.5, 0.8333, 0.4637], ["N", 0.5, 0.3333, 0.4637], ["N", 0.6667, 0.6667, 0.4637], ["N", 0.8333, 1.0, 0.4637], ["N", 0.6667, 0.1667, 0.4637], ["N", 0.8333, 0.5, 0.4637], ["N", 0.0, 0.8333, 0.4637], ["N", 1.0, 0.3333, 0.4637], ["Ga", 0.1667, 0.6667, 0.4229], ["Ga", 0.3333, 1.0, 0.4229], ["Ga", 0.1667, 0.1667, 0.4229], ["Ga", 0.3333, 0.5, 0.4229], ["Ga", 0.5, 0.8333, 0.4229], ["Ga", 0.5, 0.3333, 0.4229], ["Ga", 0.6667, 0.6667, 0.4229], ["Ga", 0.8333, 1.0, 0.4229], ["Ga", 0.6667, 0.1667, 0.4229], ["Ga", 0.8333, 0.5, 0.4229], ["Ga", 0.0, 0.8333, 0.4229], ["Ga", 1.0, 0.3333, 0.4229], ["N", 0.0, 0.5, 0.4095], ["N", 0.1667, 0.8333, 0.4095], ["N", 0.0, 0.0, 0.4095], ["N", 0.1667, 0.3333, 0.4095], ["N", 0.3333, 0.6667, 0.4095], ["N", 0.3333, 0.1667, 0.4095], ["N", 0.5, 0.5, 0.4095], ["N", 0.6667, 0.8333, 0.4095], ["N", 0.5, 0.0, 0.4095], ["N", 0.6667, 0.3333, 0.4095], ["N", 0.8333, 0.6667, 0.4095], ["N", 0.8333, 0.1667, 0.4095], ["Ga", 0.0, 0.5, 0.3687], ["Ga", 0.1667, 0.8333, 0.3687], ["Ga", 0.0, 0.0, 0.3687], ["Ga", 0.1667, 0.3333, 0.3687], ["Ga", 0.3333, 0.6667, 0.3687], ["Ga", 0.3333, 0.1667, 0.3687], ["Ga", 0.5, 0.5, 0.3687], ["Ga", 0.6667, 0.8333, 0.3687], ["Ga", 0.5, 0.0, 0.3687], ["Ga", 0.6667, 0.3333, 0.3687], ["Ga", 0.8333, 0.6667, 0.3687], ["Ga", 0.8333, 0.1667, 0.3687], ["N", 0.1667, 0.6667, 0.3553], ["N", 0.3333, 1.0, 0.3553], ["N", 0.1667, 0.1667, 0.3553], ["N", 0.3333, 0.5, 0.3553], ["N", 0.5, 0.8333, 0.3553], ["N", 0.5, 0.3333, 0.3553], ["N", 0.6667, 0.6667, 0.3553], ["N", 0.8333, 1.0, 0.3553], ["N", 0.6667, 0.1667, 0.3553], ["N", 0.8333, 0.5, 0.3553], ["N", 0.0, 0.8333, 0.3553], ["N", 1.0, 0.3333, 0.3553], ["H", 0.3333, 1.0, 0.334], ["H", 0.1667, 0.1667, 0.334], ["H", 0.3333, 0.5, 0.334], ["H", 0.5, 0.8333, 0.334], ["H", 0.6667, 0.6667, 0.334], ["H", 0.6667, 0.1667, 0.334], ["H", 0.8333, 0.5, 0.334], ["H", 0.0, 0.8333, 0.334], ["H", 1.0, 0.3333, 0.334], ["Ga", 0.0015, 0.503, 0.9976], ["Ga", 0.1685, 0.834, 0.0063], ["Ga", 0.0042, 0.0038, 0.9987], ["Ga", 0.1655, 0.3344, 0.9975], ["Ga", 0.3348, 0.6636, 0.0008], ["Ga", 0.3343, 0.1696, 0.9991], ["Ga", 0.501, 0.5011, 0.0064], ["Ga", 0.6699, 0.8341, 0.9984], ["Ga", 0.5059, 0.0028, 0.9984], ["Ga", 0.6697, 0.3327, 0.9968], ["Ga", 0.8356, 0.6658, 0.0003], ["Ga", 0.8345, 0.1674, 0.9965], ["N", 0.1688, 0.6671, 0.0138], ["N", 0.3364, 0.0035, 0.0126], ["N", 0.1689, 0.1696, 0.0127], ["N", 0.3319, 0.4956, 0.0142], ["N", 0.5026, 0.8332, 0.0129], ["N", 0.504, 0.3337, 0.0124], ["N", 0.6689, 0.6676, 0.0137], ["N", 0.8363, 0.0005, 0.0122], ["N", 0.6687, 0.1697, 0.0126], ["N", 0.8332, 0.4977, 0.0126], ["N", 0.002, 0.836, 0.0136], ["N", 0.0017, 0.3366, 0.0119], ["Ga", 0.1661, 0.6647, 0.0547], ["Ga", 0.3358, 0.002, 0.0543], ["Ga", 0.1665, 0.1675, 0.0535], ["Ga", 0.3311, 0.4985, 0.0549], ["Ga", 0.5011, 0.834, 0.0535], ["Ga", 0.5015, 0.332, 0.0542], ["Ga", 0.6683, 0.6688, 0.0547], ["Ga", 0.8337, 0.0009, 0.0531], ["Ga", 0.668, 0.1677, 0.0531], ["Ga", 0.8331, 0.4985, 0.0533], ["Ga", 0.9989, 0.8344, 0.0547], ["Ga", 0.9996, 0.3332, 0.0528], ["N", 0.0, 0.5, 0.0675], ["N", 0.1667, 0.8333, 0.0675], ["N", 0.0, 0.0, 0.0675], ["N", 0.1667, 0.3333, 0.0675], ["N", 0.3333, 0.6667, 0.0675], ["N", 0.3333, 0.1667, 0.0675], ["N", 0.5, 0.5, 0.0675], ["N", 0.6667, 0.8333, 0.0675], ["N", 0.5, 0.0, 0.0675], ["N", 0.6667, 0.3333, 0.0675], ["N", 0.8333, 0.6667, 0.0675], ["N", 0.8333, 0.1667, 0.0675], ["Ga", 0.0, 0.5, 0.1084], ["Ga", 0.1667, 0.8333, 0.1084], ["Ga", 0.0, 0.0, 0.1084], ["Ga", 0.1667, 0.3333, 0.1084], ["Ga", 0.3333, 0.6667, 0.1084], ["Ga", 0.3333, 0.1667, 0.1084], ["Ga", 0.5, 0.5, 0.1084], ["Ga", 0.6667, 0.8333, 0.1084], ["Ga", 0.5, 0.0, 0.1084], ["Ga", 0.6667, 0.3333, 0.1084], ["Ga", 0.8333, 0.6667, 0.1084], ["Ga", 0.8333, 0.1667, 0.1084], ["N", 0.1667, 0.6667, 0.1217], ["N", 0.3333, 1.0, 0.1217], ["N", 0.1667, 0.1667, 0.1217], ["N", 0.3333, 0.5, 0.1217], ["N", 0.5, 0.8333, 0.1217], ["N", 0.5, 0.3333, 0.1217], ["N", 0.6667, 0.6667, 0.1217], ["N", 0.8333, 1.0, 0.1217], ["N", 0.6667, 0.1667, 0.1217], ["N", 0.8333, 0.5, 0.1217], ["N", 0.0, 0.8333, 0.1217], ["N", 1.0, 0.3333, 0.1217], ["Ga", 0.1667, 0.6667, 0.1626], ["Ga", 0.3333, 1.0, 0.1626], ["Ga", 0.1667, 0.1667, 0.1626], ["Ga", 0.3333, 0.5, 0.1626], ["Ga", 0.5, 0.8333, 0.1626], ["Ga", 0.5, 0.3333, 0.1626], ["Ga", 0.6667, 0.6667, 0.1626], ["Ga", 0.8333, 1.0, 0.1626], ["Ga", 0.6667, 0.1667, 0.1626], ["Ga", 0.8333, 0.5, 0.1626], ["Ga", 0.0, 0.8333, 0.1626], ["Ga", 1.0, 0.3333, 0.1626], ["N", 0.0, 0.5, 0.1759], ["N", 0.1667, 0.8333, 0.1759], ["N", 0.0, 0.0, 0.1759], ["N", 0.1667, 0.3333, 0.1759], ["N", 0.3333, 0.6667, 0.1759], ["N", 0.3333, 0.1667, 0.1759], ["N", 0.5, 0.5, 0.1759], ["N", 0.6667, 0.8333, 0.1759], ["N", 0.5, 0.0, 0.1759], ["N", 0.6667, 0.3333, 0.1759], ["N", 0.8333, 0.6667, 0.1759], ["N", 0.8333, 0.1667, 0.1759], ["Ga", 0.0, 0.5, 0.2168], ["Ga", 0.1667, 0.8333, 0.2168], ["Ga", 0.0, 0.0, 0.2168], ["Ga", 0.1667, 0.3333, 0.2168], ["Ga", 0.3333, 0.6667, 0.2168], ["Ga", 0.3333, 0.1667, 0.2168], ["Ga", 0.5, 0.5, 0.2168], ["Ga", 0.6667, 0.8333, 0.2168], ["Ga", 0.5, 0.0, 0.2168], ["Ga", 0.6667, 0.3333, 0.2168], ["Ga", 0.8333, 0.6667, 0.2168], ["Ga", 0.8333, 0.1667, 0.2168], ["N", 0.1667, 0.6667, 0.2301], ["N", 0.3333, 1.0, 0.2301], ["N", 0.1667, 0.1667, 0.2301], ["N", 0.3333, 0.5, 0.2301], ["N", 0.5, 0.8333, 0.2301], ["N", 0.5, 0.3333, 0.2301], ["N", 0.6667, 0.6667, 0.2301], ["N", 0.8333, 1.0, 0.2301], ["N", 0.6667, 0.1667, 0.2301], ["N", 0.8333, 0.5, 0.2301], ["N", 0.0, 0.8333, 0.2301], ["N", 1.0, 0.3333, 0.2301], ["H", 0.3333, 1.0, 0.2514], ["H", 0.1667, 0.1667, 0.2514], ["H", 0.3333, 0.5, 0.2514], ["H", 0.5, 0.8333, 0.2514], ["H", 0.6667, 0.6667, 0.2514], ["H", 0.6667, 0.1667, 0.2514], ["H", 0.8333, 0.5, 0.2514], ["H", 0.0, 0.8333, 0.2514], ["H", 1.0, 0.3333, 0.2514], ["O", 0.2028, 0.4393, 0.8941], ["O", 0.181, 0.8144, 0.624], ["Er", 0.3329, 0.0422, 0.8276], ["O", 0.8225, 0.3863, 0.7795], ["O", 0.5367, 0.5375, 0.6264], ["Ga", 0.1537, 0.836, 0.7635], ["Er", 0.5382, 0.698, 0.822], ["O", 0.1655, 0.3313, 0.959], ["O", 0.2565, 0.333, 0.6851], ["O", 0.6916, 0.8882, 0.6836], ["Er", 0.3803, 0.9494, 0.8915], ["O", 0.5509, 0.3021, 0.672], ["O", 0.3429, 0.3094, 0.7466], ["O", 0.0147, 0.1104, 0.7232], ["Er", 0.3415, 0.8125, 0.6493], ["Ga", 0.5321, 0.3718, 0.8319], ["Er", 0.0693, 0.0268, 0.8735], ["Er", 0.327, 0.9859, 0.706], ["O", 0.0145, 0.5393, 0.9603], ["O", 0.1723, 0.3309, 0.6263], ["O", 0.9495, 0.4826, 0.6241], ["O", 0.6668, 0.813, 0.9603], ["O", 0.9117, 0.8408, 0.6823], ["O", 0.7386, 0.0987, 0.8152], ["O", 0.958, 0.1464, 0.6735], ["O", 0.5278, 0.0289, 0.6827], ["Er", 0.7119, 0.7354, 0.6506], ["O", 0.7848, 0.3013, 0.7221], ["Ga", 0.4194, 0.743, 0.7674], ["O", 0.9903, 0.5649, 0.7266], ["Ga", 0.0803, 0.2816, 0.704], ["O", 0.5057, 0.3871, 0.7944], ["Ga", 0.452, 0.1604, 0.6431], ["O", 0.3893, 0.5782, 0.7875], ["Er", 0.8475, 0.6681, 0.7238], ["O", 0.0085, 0.9687, 0.6265], ["Ga", 0.5796, 0.0069, 0.793], ["O", 0.8784, 0.9635, 0.8997], ["O", 0.5634, 0.5905, 0.6834], ["Ga", 0.906, 0.4416, 0.6949], ["O", 0.7093, 0.7613, 0.7951], ["Er", 0.979, 0.1938, 0.813], ["O", 0.7787, 0.1489, 0.875], ["Ga", 0.7269, 0.9575, 0.8815], ["Er", 0.1522, 0.1405, 0.6513], ["Er", 0.7717, 0.6831, 0.8646], ["O", 0.2973, 0.7486, 0.9153], ["O", 0.4895, 0.0195, 0.8519], ["O", 0.7814, 0.8316, 0.7314], ["O", 0.2765, 0.0505, 0.6683], ["O", 0.6103, 0.2799, 0.619], ["Ga", 0.1696, 0.1786, 0.9443], ["O", 0.4941, 0.4132, 0.9157], ["O", 0.1853, 0.9709, 0.7371], ["Ga", 0.9315, 0.4046, 0.7489], ["Ga", 0.3518, 0.4019, 0.7796], ["O", 0.8525, 0.6051, 0.8275], ["O", 0.6136, 0.9282, 0.7613], ["O", 0.8454, 0.6772, 0.9631], ["O", 0.6569, 0.8587, 0.6258], ["Er", 0.3478, 0.3638, 0.8837], ["O", 0.2018, 0.1725, 0.9076], ["O", 0.4515, 0.825, 0.8043], ["O", 0.3189, 0.642, 0.6242], ["O", 0.8378, 0.6784, 0.9065], ["Er", 0.8425, 0.5236, 0.9341], ["Ga", 0.8763, 0.9679, 0.7012], ["Er", 0.7104, 0.1692, 0.9257], ["Er", 0.2151, 0.6213, 0.7139], ["O", 0.0719, 0.4414, 0.6839], ["O", 0.3683, 0.2351, 0.8478], ["O", 0.3281, 0.1917, 0.6226], ["O", 0.8366, 0.6668, 0.6263], ["O", 0.9606, 0.7313, 0.7633], ["O", 0.4293, 0.6726, 0.7321], ["Ga", 0.7588, 0.8907, 0.766], ["Er", 0.9254, 0.8039, 0.8039], ["O", 0.0837, 0.3872, 0.7373], ["O", 0.6618, 0.3389, 0.9569], ["O", 0.4936, 0.193, 0.7236], ["O", 0.7868, 0.2889, 0.6682], ["O", 0.9322, 0.0139, 0.7827], ["Ga", 0.6288, 0.2137, 0.6966], ["Er", 0.4829, 0.8177, 0.9417], ["O", 0.5471, 0.5267, 0.85], ["O", 0.3818, 0.6812, 0.6788], ["O", 0.3359, 0.1918, 0.9607], ["O", 0.9631, 0.38, 0.8318], ["Er", 0.0308, 0.7808, 0.6555], ["O", 0.2214, 0.9537, 0.8667], ["Er", 0.7477, 0.4476, 0.6436], ["O", 0.1637, 0.9396, 0.7958], ["Er", 0.6913, 0.0404, 0.6525], ["O", 0.3304, 0.6327, 0.9639], ["O", 0.6751, 0.323, 0.8365], ["O", 0.8331, 0.1618, 0.621], ["Er", 0.1361, 0.1138, 0.7588], ["O", 0.9025, 0.3882, 0.9105], ["O", 0.5066, 0.1484, 0.9129], ["Er", 0.1706, 0.5298, 0.9323], ["Ga", 0.6696, 0.1538, 0.8454], ["Ga", 0.4868, 0.2705, 0.9351], ["O", 0.1968, 0.7757, 0.6851], ["O", 0.5065, 0.997, 0.961], ["Er", 0.998, 0.3378, 0.8744], ["O", 0.6562, 0.4853, 0.7334], ["O", 0.6509, 0.8008, 0.8605], ["O", 0.5992, 0.9513, 0.9075], ["O", 0.9283, 0.8695, 0.8459], ["Er", 0.5943, 0.307, 0.763], ["Er", 0.845, 0.8376, 0.9368], ["Er", 0.4679, 0.3811, 0.7081], ["O", 0.8704, 0.5771, 0.6798], ["Er", 0.3604, 0.5078, 0.6513], ["O", 0.8234, 0.1619, 0.9597], ["Er", 0.9878, 0.3314, 0.6436], ["Ga", 0.5434, 0.7321, 0.7017], ["O", 0.4917, 0.0095, 0.6272], ["Ga", 0.849, 0.4435, 0.8178], ["O", 0.4984, 0.1152, 0.7908], ["O", 0.2708, 0.7693, 0.7518], ["O", 0.0531, 0.1935, 0.8537], ["O", 0.1774, 0.2683, 0.7927], ["O", 0.0274, 0.0083, 0.96]]}, "definitions": "The barrier for holes is the channel's valence edge less the insulator's, and that for electrons is the insulator's conduction edge less the channel's. By our own rule, the glass's valence edge passes over one filled level for every 20 anions, which in oxides usually puts it 0.2 to 0.7 eV under the highest, and with nitrogen can put it further. Its conduction edge passes over up to as many empty levels that are spread over fewer than ten atoms.", "run_times": ["r²SCAN and HSE06 on the channel's crystal in our DFT code (4 atoms): 11 s on 16 vCPUs (Intel Xeon).", "melt, quench and vibrations of the glass with PET-MAD, 6 runs (105 atoms): 1,356 to 2,950 s each on 4 vCPUs (AMD EPYC, Intel Xeon).", "r²SCAN relaxation of the glass in our DFT code, 6 runs (105 atoms): 217 to 968 s each on 16 vCPUs (AMD EPYC).", "levels of the glass in our DFT code, once with HSE06 and twice with dielectric-dependent PBE0, 6 runs (105 atoms): 283 to 918 s each on 16 vCPUs (AMD EPYC, Intel Xeon).", "melt and quench of the insulator on the channel with PET-MAD, 10 runs (292 atoms): 757 to 2,540 s each on 16 vCPUs (AMD EPYC, Intel Xeon).", "r²SCAN relaxation of the stack in our DFT code, 10 runs (382 atoms): 482 to 837 s each on 16 vCPUs (AMD EPYC, Intel Xeon)."]}